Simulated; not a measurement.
{"material": "amorphous SiO₂/largely crystalline HfO₂ with an oxide layer of 75% Sc and 25% Nb", "family": "dipole layers between amorphous silica and largely crystalline hafnia", "design": {"dopant": "Sc", "codopant": "Nb", "share": 25}, "added_cations_1e14_per_cm2": {"Nb": 1.81, "Sc": 5.44}, "method": "Learned potentials made this structure. NEP89 quenched the two films, and PET-MAD relaxed them, and then, with every mass set to 25 u, melted the middle of the stack at 5000 K, held it at 3200 K for 4.5 ps, cooled it to 1400 K in 9 ps and then to 100 K, and relaxed it. r²SCAN at 500 eV (PAW, Γ point, dipole correction) then relaxed it for up to 12 steps, towards 0.12 eV/Å. Atoms tagged 0 stayed where the potentials put them, and those tagged 2 moved as one body. The undoped stacks' and crystalline oxides' values were calculated beforehand in the DFT code, with the same PAW files. A threshold shift is the vacuum step of a blank, which is the same stack with a layer of HfO₂, less this stack's.", "check_against_measurements": "This method missed its check: for six elements, differences between mean shifts were 0.32 V off, where 0.25 was allowed and predicting no change gives 0.44. That supports a large change's direction, and not its size. The other quantities are unchecked. No measured shift was compared for Nb. Measured with Sc alone, in other stacks: −0.05 V for a whole film of its oxide, with fixed charge taken out (Adachi et al., ECS Transactions 11(4), 157, 2007).", "limits": "There is no silicon channel, gate metal or fixed charge, and the layer was put at the interface by hand. The potentials have no explicit long-range electrostatics. PET-MAD's energies favour large dipoles more than r²SCAN's do, so it probably exaggerates differences between layers. The slab's free faces can set its gap. The melt's height is fixed by an assumed volume for each oxide, which the added thickness mostly repeats.", "note": "This is one small glass. Its step scatters from glass to glass by 0.6 to 1.2 V, depending on the layer, so only the mean of many is a prediction. A state's shares are as the DFT code divides it among the atoms, and another division would give other shares.", "zero_of_the_shifts": "The blank only adds HfO₂ to HfO₂, which should shift nothing, yet its vacuum step lies 0.26 ± 0.05 V from that of the stack with no layer, for an unknown cause. So the zero of these shifts is unsure by about that much, and those from the blank were mostly more negative than the measured ones. This layer's mean shift is negative from the blank and positive from the stack with no layer, so the calculation doesn't show which way it moves a threshold.", "threshold_shift_of_all_cells_V": {"mean": -0.209, "standard_error": 0.058, "cells": 128, "mean_from_the_stack_with_no_layer": 0.055}, "r2SCAN": {"vacuum_step_hafnia_less_silica_eV": -0.825, "slab_gap_eV": 2.936, "highest_filled_state_shares": {"O": 0.96, "Si": 0.0, "Hf": 0.04, "Nb": 0.0, "Sc": 0.0}, "lowest_empty_state_shares": {"O": 0.33, "Si": 0.01, "Hf": 0.02, "Nb": 0.56, "Sc": 0.09}, "threshold_shift_V": -0.82, "largest_force_left_eV_per_angstrom": 0.108, "dopants": {"Nb": {"effective_coordination_number": 4.26, "oxygen_bond_angstrom": 1.891, "share_of_its_oxygens_on_Si": 0.22, "share_of_its_oxygens_on_Hf": 0.56}, "Sc": {"effective_coordination_number": 4.78, "oxygen_bond_angstrom": 2.065, "share_of_its_oxygens_on_Si": 0.38, "share_of_its_oxygens_on_Hf": 0.62}}, "Si_O_Si_bridges": 42, "oxygens_on_one_Si": 12, "O_O_bonds": 0}, "structure_from_the_learned_potentials": {"cell_angstrom": [10.5, 10.5, 29.0], "elements": "O O O O O O Si Si Si O O O Si O Si Si Si Si O O O O O Si O O O Si O O Si O O O Si O O O Si O O Si O O O O O Si Si O Si O O O O O Si O O Si O Si O Si Si Si O O Si O O O O Hf Hf O Hf Hf O O Hf O O O Hf O O O O O O O Hf O Hf O O O O O Hf Hf O O O Hf Hf Hf O Hf O Hf O O O Hf O Hf O O O O O Hf O O O O O Hf O O Hf O Hf O O O Hf O O Hf Hf O O O Nb Sc Sc Sc Sc O Sc O Nb O O O O O O Sc O O O O", "tags": "1100110000001101000110000111010110110110110000010000101110000101010101111222211212222121212221212122212221121111211212122121111222121111111122121111111111111111111111", "positions_angstrom": [[9.599, 8.067, 11.605], [3.06, 5.486, 10.558], [2.245, 6.961, 5.93], [9.739, 0.756, 5.143], [1.276, 1.5, 11.262], [7.877, 10.287, 9.138], [4.377, 3.445, 6.711], [8.325, 4.834, 6.491], [2.793, 5.748, 6.858], [3.972, 4.904, 6.079], [1.731, 2.239, 8.781], [9.006, 8.667, 5.471], [4.953, 8.84, 11.504], [1.337, 7.829, 14.244], [6.05, 4.673, 8.719], [8.559, 0.9, 10.113], [5.438, 9.182, 6.547], [8.047, 7.608, 6.268], [8.058, 1.578, 6.914], [2.42, 4.133, 12.681], [4.024, 7.909, 10.52], [2.16, 9.079, 7.68], [0.265, 2.458, 6.72], [9.608, 6.411, 8.502], [4.755, 3.789, 8.271], [7.016, 4.019, 9.848], [7.255, 4.163, 17.816], [10.296, 9.465, 11.265], [3.973, 8.956, 5.872], [7.813, 3.324, 12.446], [6.451, 1.424, 6.791], [7.262, 1.626, 10.716], [4.081, 9.809, 12.525], [10.213, 9.863, 7.35], [9.758, 6.465, 11.554], [0.824, 3.94, 10.504], [1.187, 9.284, 5.273], [5.49, 6.014, 9.439], [4.696, 0.406, 13.604], [9.506, 5.06, 7.604], [9.347, 6.038, 10.047], [1.797, 4.9, 11.385], [5.422, 9.258, 8.19], [1.712, 4.614, 7.33], [3.032, 2.526, 6.597], [6.487, 8.022, 6.141], [5.645, 2.652, 6.079], [3.96, 6.516, 9.673], [9.346, 2.083, 6.054], [3.34, 6.514, 8.17], [2.411, 8.58, 6.144], [6.914, 4.845, 7.338], [5.874, 7.98, 12.5], [8.411, 7.38, 7.877], [0.503, 9.486, 9.821], [9.719, 1.913, 9.607], [0.744, 2.375, 10.054], [0.404, 7.352, 8.273], [8.251, 6.157, 5.554], [1.647, 2.975, 7.352], [6.047, 0.08, 5.988], [0.451, 9.142, 14.014], [5.942, 1.275, 8.324], [6.8, 3.1, 11.159], [10.173, 9.781, 5.729], [6.217, 10.338, 9.108], [8.738, 3.546, 5.57], [5.701, 9.955, 10.582], [0.667, 8.96, 8.294], [10.366, 1.818, 14.041], [8.54, 0.92, 15.69], [6.234, 0.886, 13.566], [9.424, 9.221, 14.369], [1.984, 4.452, 22.325], [8.981, 4.446, 22.331], [0.232, 0.311, 22.033], [0.238, 7.036, 23.426], [5.595, 7.626, 19.473], [3.521, 2.53, 18.944], [7.235, 5.561, 22.046], [7.746, 2.438, 16.83], [7.235, 0.312, 22.04], [5.487, 5.892, 23.857], [0.217, 3.032, 21.842], [3.734, 1.783, 23.426], [9.886, 5.324, 18.006], [1.982, 0.643, 23.843], [3.976, 0.277, 17.797], [5.481, 3.08, 23.81], [10.451, 10.328, 17.347], [1.992, 8.336, 23.789], [3.751, 8.285, 21.837], [0.229, 1.784, 23.425], [7.262, 9.903, 17.861], [3.742, 7.038, 23.425], [7.609, 5.944, 15.447], [8.988, 8.333, 23.803], [6.759, 8.904, 15.422], [1.988, 5.896, 23.849], [1.976, 3.082, 23.792], [5.488, 9.698, 22.321], [0.341, 10.445, 19.303], [8.984, 0.638, 23.851], [3.737, 0.312, 22.031], [5.492, 8.334, 23.801], [7.066, 3.354, 19.74], [7.277, 0.185, 19.627], [5.487, 4.447, 22.334], [2.394, 7.956, 16.987], [4.246, 3.646, 13.287], [2.114, 2.065, 16.21], [2.813, 8.669, 15.288], [5.479, 0.637, 23.849], [0.573, 1.81, 19.301], [3.628, 4.576, 17.509], [7.232, 1.784, 23.433], [8.887, 4.133, 20.201], [8.983, 9.697, 22.324], [4.008, 6.494, 19.267], [8.99, 5.89, 23.855], [3.742, 3.033, 21.844], [5.295, 3.182, 11.672], [3.739, 5.56, 22.041], [3.909, 2.54, 16.835], [5.476, 9.604, 20.12], [5.492, 4.466, 20.223], [4.223, 7.219, 15.172], [8.975, 3.081, 23.809], [7.23, 3.031, 21.848], [1.986, 9.702, 22.317], [9.076, 7.661, 17.023], [0.234, 5.558, 22.04], [3.905, 0.713, 19.673], [2.168, 10.102, 20.083], [0.004, 3.686, 19.144], [5.83, 1.628, 19.954], [5.909, 5.206, 13.457], [1.396, 10.277, 14.823], [0.267, 1.417, 16.066], [5.176, 8.118, 17.664], [0.232, 8.283, 21.84], [7.24, 7.038, 23.432], [3.595, 4.484, 19.508], [7.241, 8.282, 21.843], [0.804, 6.1, 11.837], [9.072, 9.958, 20.175], [7.648, 4.831, 13.859], [3.788, 6.642, 17.178], [6.038, 7.426, 14.37], [8.555, 9.382, 16.206], [8.199, 1.51, 13.743], [9.174, 0.129, 11.425], [1.552, 1.259, 13.123], [7.868, 3.265, 14.93], [8.328, 6.089, 17.463], [7.253, 6.689, 18.908], [1.682, 4.476, 20.031], [8.799, 5.85, 12.715], [0.823, 9.74, 12.499], [4.286, 10.19, 15.044], [9.886, 2.86, 17.137], [5.567, 10.022, 16.728], [8.108, 1.832, 18.816], [5.87, 1.701, 16.745], [4.455, 3.537, 15.196], [3.623, 1.659, 13.399]]}, "structure_after_r2SCAN": {"cell_angstrom": [10.5, 10.5, 29.0], "elements": "O O O O O O Si Si Si O O O Si O Si Si Si Si O O O O O Si O O O Si O O Si O O O Si O O O Si O O Si O O O O O Si Si O Si O O O O O Si O O Si O Si O Si Si Si O O Si O O O O Hf Hf O Hf Hf O O Hf O O O Hf O O O O O O O Hf O Hf O O O O O Hf Hf O O O Hf Hf Hf O Hf O Hf O O O Hf O Hf O O O O O Hf O O O O O Hf O O Hf O Hf O O O Hf O O Hf Hf O O O Nb Sc Sc Sc Sc O Sc O Nb O O O O O O Sc O O O O", "tags": "1100110000001101000110000111010110110110110000010000101110000101010101111222211212222121212221212122212221121111211212122121111222121111111122121111111111111111111111", "positions_angstrom": [[9.596, 8.069, 11.569], [3.08, 5.458, 10.539], [2.245, 6.961, 5.93], [9.739, 0.756, 5.143], [1.286, 1.478, 11.256], [7.878, 10.273, 9.134], [4.377, 3.445, 6.711], [8.325, 4.834, 6.491], [2.793, 5.748, 6.858], [3.972, 4.904, 6.079], [1.731, 2.239, 8.781], [9.006, 8.667, 5.471], [4.969, 8.826, 11.477], [1.418, 7.782, 14.133], [6.05, 4.673, 8.719], [8.565, 0.89, 10.105], [5.438, 9.182, 6.547], [8.047, 7.608, 6.268], [8.058, 1.578, 6.914], [2.432, 4.158, 12.685], [4.019, 7.898, 10.511], [2.16, 9.079, 7.68], [0.265, 2.458, 6.72], [9.608, 6.411, 8.502], [4.755, 3.789, 8.271], [7.032, 4.016, 9.826], [7.222, 4.138, 17.719], [10.3, 9.466, 11.253], [3.973, 8.956, 5.872], [7.852, 3.322, 12.403], [6.451, 1.424, 6.791], [7.27, 1.621, 10.689], [4.096, 9.753, 12.537], [10.213, 9.863, 7.35], [9.775, 6.468, 11.536], [0.832, 3.927, 10.52], [1.187, 9.284, 5.273], [5.498, 6.018, 9.432], [4.737, 0.404, 13.558], [9.506, 5.06, 7.604], [9.344, 6.026, 10.039], [1.81, 4.902, 11.378], [5.422, 9.258, 8.19], [1.712, 4.614, 7.33], [3.032, 2.526, 6.597], [6.487, 8.022, 6.141], [5.645, 2.652, 6.079], [3.966, 6.507, 9.668], [9.346, 2.083, 6.054], [3.34, 6.514, 8.17], [2.411, 8.58, 6.144], [6.914, 4.845, 7.338], [5.945, 7.968, 12.414], [8.411, 7.38, 7.877], [0.504, 9.505, 9.808], [9.728, 1.903, 9.607], [0.753, 2.366, 10.061], [0.404, 7.352, 8.273], [8.251, 6.157, 5.554], [1.647, 2.975, 7.352], [6.047, 0.08, 5.988], [0.506, 9.089, 13.981], [5.942, 1.275, 8.324], [6.823, 3.096, 11.137], [10.173, 9.781, 5.729], [6.216, 10.34, 9.106], [8.738, 3.546, 5.57], [5.678, 9.977, 10.571], [0.667, 8.96, 8.294], [10.395, 1.777, 13.999], [8.567, 0.882, 15.622], [6.273, 0.87, 13.496], [9.488, 9.13, 14.366], [1.902, 4.441, 22.242], [8.9, 4.434, 22.248], [0.151, 0.299, 21.951], [0.156, 7.024, 23.344], [5.584, 7.578, 19.448], [3.453, 2.51, 18.869], [7.154, 5.55, 21.964], [7.764, 2.388, 16.784], [7.154, 0.3, 21.958], [5.405, 5.88, 23.775], [0.135, 3.021, 21.76], [3.652, 1.771, 23.344], [9.874, 5.258, 17.944], [1.901, 0.631, 23.761], [3.976, 0.253, 17.73], [5.399, 3.069, 23.728], [10.433, 10.294, 17.307], [1.911, 8.324, 23.707], [3.67, 8.273, 21.755], [0.147, 1.772, 23.343], [7.282, 9.937, 17.788], [3.661, 7.026, 23.343], [7.641, 5.926, 15.414], [8.906, 8.321, 23.721], [6.794, 8.903, 15.366], [1.907, 5.884, 23.767], [1.894, 3.071, 23.71], [5.406, 9.686, 22.239], [0.278, 10.401, 19.271], [8.902, 0.626, 23.768], [3.655, 0.3, 21.949], [5.411, 8.322, 23.718], [7.001, 3.367, 19.658], [7.211, 0.192, 19.564], [5.405, 4.435, 22.251], [2.494, 7.94, 16.849], [4.266, 3.656, 13.251], [2.133, 2.035, 16.105], [2.912, 8.622, 15.147], [5.397, 0.626, 23.766], [0.526, 1.76, 19.252], [3.643, 4.548, 17.433], [7.15, 1.772, 23.35], [8.821, 4.134, 20.136], [8.902, 9.685, 22.241], [3.99, 6.48, 19.171], [8.909, 5.879, 23.772], [3.66, 3.022, 21.762], [5.317, 3.176, 11.641], [3.658, 5.548, 21.959], [3.915, 2.512, 16.779], [5.42, 9.589, 20.031], [5.423, 4.467, 20.147], [4.341, 7.192, 15.085], [8.893, 3.069, 23.726], [7.148, 3.019, 21.765], [1.904, 9.69, 22.235], [9.056, 7.633, 17.057], [0.152, 5.547, 21.958], [3.847, 0.692, 19.596], [2.111, 10.076, 20.012], [-0.048, 3.638, 19.124], [5.761, 1.636, 19.858], [5.961, 5.172, 13.415], [1.437, 10.224, 14.788], [0.284, 1.376, 16.027], [5.265, 8.067, 17.619], [0.15, 8.272, 21.758], [7.158, 7.026, 23.35], [3.534, 4.472, 19.423], [7.16, 8.27, 21.76], [0.83, 6.124, 11.789], [8.986, 9.94, 20.112], [7.693, 4.801, 13.837], [3.876, 6.616, 17.082], [6.152, 7.419, 14.291], [8.584, 9.348, 16.183], [8.252, 1.489, 13.697], [9.172, 0.125, 11.424], [1.596, 1.218, 13.115], [7.902, 3.226, 14.886], [8.315, 6.048, 17.452], [7.238, 6.608, 18.916], [1.624, 4.457, 19.965], [8.836, 5.852, 12.706], [0.84, 9.728, 12.471], [4.322, 10.214, 15.003], [9.884, 2.803, 17.092], [5.583, 9.995, 16.68], [8.077, 1.843, 18.79], [5.882, 1.678, 16.689], [4.482, 3.513, 15.144], [3.67, 1.652, 13.319]]}, "run_times": ["melt and quench of 2 cells with the learned potential PET-MAD, 64 runs (166 atoms): 2,977 to 4,756 s each on 4 vCPUs (AMD EPYC, Intel Xeon).", "r²SCAN relaxation, 128 runs (166 atoms): 106 to 1,069 s each on 16 vCPUs (AMD EPYC, Intel Xeon).", "HSE06 single point, 4 runs (166 atoms): 467 to 502 s each on 16 vCPUs (AMD EPYC)."]}